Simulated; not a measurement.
{"formula": "La2Au3Ga4Al", "space_group": "P-4m2", "property": "orbital make-up of the electronic states", "method": {"name": "r²SCAN, with Löwdin's projections of the states", "program": "our DFT code", "known_error": "In our tests on 61 crystals, our DFT code and VASP agreed within 0.05 eV on a centre and 1 point on a share nine times in ten, but another choice of orbitals often changes a share by 10 to 60% of itself, and typically moves a centre by 0.1 eV, or by 0.3 for an early metal's d and 0.7 for a metal's p."}, "notes": ["Our DFT code projects the states on free atoms' orbitals, made orthogonal by Löwdin's method, and our own script averages over energy, so counts and shares are approximate.", "A shell's centre is the mean energy of the middle 80% of its filled states, over all its element's atoms, and its marks are the means around their 10% and 90% points. Its count includes its share of the bonds, so a formally empty shell has one too.", "Energies are from the Fermi level, and states are counted down to −12 eV, or −17 for La 5d, Ga 4s, Ga 4p and Al 3p. A shell may have gaps between its marks, so its centre is a mean and needn't be a level. Weight in a distant band can pull a mark far out, and the centre too.", "Densities of states are of both spins, and are converged to about 5%, except beside narrow peaks and in dips. Those at the Fermi level are averaged over about 0.1 eV, so beside a steep edge they take in its tail.", "The rest of the states lies in shells that aren't named, such as most elements' outer s, or in no orbital, as between the atoms. Most metals' empty p shells aren't projected on, so their neighbours' counts and shares take in part of that weight.", "The d shell of La is wide enough to take in part of the neighbours' states, so its weight in the filled states and at the Fermi level can be too high.", "The f shell of La is empty in the free atom, so its count is mixed in from other states, and its weight in the filled states and at the Fermi level depends much on the projection.", "These states are calculated without spin–orbit coupling, which would split Au 5d."], "structure": {"cell": {"a": 4.349, "c": 10.907}, "sites": [["La", "2g", 0, 0.5, 0.2512], ["Au", "1a", 0, 0, 0], ["Au", "2g", 0, 0.5, 0.6309], ["Ga", "1c", 0.5, 0.5, 0.5], ["Ga", "1d", 0, 0, 0.5], ["Ga", "2g", 0, 0.5, 0.8631], ["Al", "1b", 0.5, 0.5, 0]], "relaxed_in": "r²SCAN", "starting_structure": "a calculated one from the Alexandria database"}, "values": {"filled_shells": {"La 5d": {"electrons_per_atom": 2.1, "centre_eV": -2.44, "lower_mark_eV": -7.0, "upper_mark_eV": -0.3}, "La 4f": {"electrons_per_atom": 0.2, "centre_eV": -1.83, "lower_mark_eV": -5.6, "upper_mark_eV": -0.2}, "Au 5d": {"electrons_per_atom": 9.5, "centre_eV": -5.29, "lower_mark_eV": -6.4, "upper_mark_eV": -3.9}, "Ga 4s": {"electrons_per_atom": 1.2, "centre_eV": -6.64, "lower_mark_eV": -9.3, "upper_mark_eV": -2.0}, "Ga 4p": {"electrons_per_atom": 2.3, "centre_eV": -3.07, "lower_mark_eV": -7.0, "upper_mark_eV": -0.5}, "Al 3p": {"electrons_per_atom": 2.1, "centre_eV": -3.62, "lower_mark_eV": -8.1, "upper_mark_eV": -0.8}}, "states_at_the_fermi_level_per_eV_per_atom": 0.36, "mean_states_per_eV_per_atom_in_ranges_from_the_fermi_level": {"−1.5 to 0 eV": 0.49, "−0.3 to 0 eV": 0.4, "0 to 0.3 eV": 0.35, "0 to 1.5 eV": 0.31}, "shares_at_the_fermi_level_percent": {"La 5d": 35, "Ga 4p": 34, "Au 5d": 7, "La 4f": 5, "Al 3p": 5, "Ga 4s": 4, "the rest": 10}, "states_at_the_fermi_level_per_eV_per_atom_of_its_element": {"La 5d": 0.63, "La 4f": 0.096, "Au 5d": 0.087, "Ga 4s": 0.036, "Ga 4p": 0.31, "Al 3p": 0.16}}, "ground_state": {"method": "r²SCAN", "program": "our DFT code", "energy_above_hull_meV_per_atom": 20, "magnetic_order": "none"}, "notes_on_the_results": {"notes": ["Within 1.5 eV of the Fermi level the density of states, per eV and atom and averaged over about 0.1 eV, is highest (0.66) at −0.85 eV. It stays above half of that from −2.58 to +0.53 eV, which reaches beyond those 1.5 eV. Within 1.5 eV of the Fermi level it is lowest (0.18) at +1.25 eV."]}, "run_times": {"this_property": ["Our DFT code, r²SCAN single point with density of states (10 atoms, 256 k-points, 1,350-point k-mesh for the density of states): 30 s on 16 vCPUs (AMD EPYC)."]}}